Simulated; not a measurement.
{"formula": "CaCuAl3", "space_group": "I4mm", "property": "electric field gradients and quadrupole couplings", "method": {"name": "r²SCAN", "program": "dft", "known_error": "In our tests on 74 crystals, 83 quadrupole couplings of various elements lay typically 10% from the measured ones, and within 25% four times in five, though small ones can be far off."}, "notes": ["The gradients are for atoms at rest. Vzz is the tensor's principal value of largest size. A coupling is the size of eQVzz/h, for the isotope's tabulated quadrupole moment Q (Stone, IAEA, INDC(NDS)-0833, 2021). A site's number counts its element's sites in the structure's order."], "caution": "Some of these results are doubtful; see the notes after them.", "structure": {"cell": {"a": 4.133, "c": 11.076}, "sites": [["Ca", "2a", 0, 0, 0], ["Cu", "2a", 0, 0, 0.3871], ["Al", "2a", 0, 0, 0.6065], ["Al", "4b", 0, 0.5, 0.2619]], "relaxed_in": "r²SCAN", "starting_structure": "a calculated one from the Alexandria database"}, "values": {"sites": {"Ca": {"Vzz_1e21_V_per_m2": 1.55, "asymmetry": 0.0, "isotope": "43Ca", "quadrupole_coupling_size_MHz": 1.53, "highest_NQR_line_MHz": 0.327}, "Cu": {"Vzz_1e21_V_per_m2": -1.1, "asymmetry": 0.0, "Vzz_axis": "along c (towards a neighbouring Al)", "isotope": "63Cu", "quadrupole_coupling_size_MHz": 5.85, "highest_NQR_line_MHz": 2.93}, "Al1": {"Vzz_1e21_V_per_m2": -1.18, "asymmetry": 0.0, "isotope": "27Al", "quadrupole_coupling_size_MHz": 4.18, "highest_NQR_line_MHz": 1.26}, "Al2": {"Vzz_1e21_V_per_m2": -0.78, "asymmetry": 0.89, "isotope": "27Al", "quadrupole_coupling_size_MHz": 2.77, "highest_NQR_line_MHz": 0.745}}}, "ground_state": {"method": "r²SCAN", "program": "dft", "energy_above_hull_meV_per_atom": 21, "magnetic_order": "none"}, "notes_on_the_results": {"notes": ["At Cu, a coarser mesh of k-points changes the gradient by 10%.", "By Löwdin's projections, Cu's d orbitals hold 9.71 electrons, and dxy + dx²−y² − (dxz + dyz)/2 − dz² is +0.01, with z along the axis of Vzz. These counts move charge from anions to cations, so they compare only between sites with like neighbours, and to about 0.03 electron. A positive imbalance makes Vzz more positive, but uneven p orbitals, which aren't counted, often outweigh it.", "At Ca, Al1 and Al2, a coarser mesh of k-points may change the gradient by up to a quarter, or by 0.04 × 10²¹ V/m² where it is small.", "Where the asymmetry is near 1, Vzz's sign and axis say little."]}, "run_times": {"this_property": ["r²SCAN single point with electric field gradients, 2 runs (5 atoms): 15 s (1,944 k-points) and 28 s (4,000 k-points) on 4 vCPUs (AMD EPYC).", "r²SCAN single point (5 atoms, 864 k-points): 13 s on 4 vCPUs (AMD EPYC).", "Together these used 3.7 vCPU-minutes."]}}